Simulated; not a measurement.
{"formula": "Pr2Re3B6", "space_group": "C2/c", "property": "Bader charges", "method": {"name": "r²SCAN, with Bader's analysis of the density", "program": "our DFT code", "known_error": "In our tests on ten compounds of lanthanides with 4f in the core, our DFT code's charge on the lanthanide was 0.03 to 0.08 e higher than VASP's, and no other element's differed by more."}, "notes": ["Sites are numbered by element in the order of the structure's list, and are given only where an element's atoms differ by 0.05 e or more.", "A Bader charge is not an oxidation state: in a salt it's usually smaller, and in an alloy it also counts how the atoms share the space.", "Our own script averages the atoms' charges, and gives any maximum of the density on a bond between two like atoms of a non-metal or metalloid to those atoms.", "Electrons between the atoms, as in an electride, count as an atom's unless the density has a maximum there.", "The values leave out spin–orbit coupling.", "The remaining notes are on the crystal's structure and ground state.", "Pr is calculated as trivalent, with its 4f electrons held in the core, so their moment and levels are left out. Its PAW file is pslibrary's, regenerated with an added f projector that was set by agreement with VASP.", "The ground state's values with spin–orbit coupling are our DFT code's without it, plus the changes that VASP finds in r²SCAN, since our DFT code can't add it with our PAW files that hold 4f electrons in the core."], "structure": {"cell": {"a": 6.809, "b": 10.669, "c": 7.624, "beta": 91.01}, "sites": [["Pr", "8f", 0.2334, 0.1746, 0.1735], ["Re", "4e", 0, 0.917, 0.25], ["Re", "8f", 0.103, 0.4079, 0.4124], ["B", "8f", 0.1054, 0.045, 0.4673], ["B", "8f", 0.1289, 0.2132, 0.5204], ["B", "8f", 0.1965, 0.455, 0.1325]], "relaxed_in": "r²SCAN", "starting_structure": "a measured one from the Crystallography Open Database"}, "values": {"mean_charges_e": {"Pr": 1.51, "Re": 0.17, "B": -0.59}, "charges_of_unlike_sites_e": {"B1": -0.47, "B2": -0.64, "B3": -0.66}, "mean_basin_volumes_Å3": {"Pr": 17.4, "Re": 16.2, "B": 9.2}}, "ground_state": {"method": "r²SCAN", "program": "our DFT code", "energy_above_hull_meV_per_atom": 8, "magnetic_order_without_4f_moments": "none"}, "run_times": {"this_property": ["Our DFT code, r²SCAN single point with Bader charges (22 atoms, 360 k-points): 39 s on 16 vCPUs (AMD EPYC)."]}}